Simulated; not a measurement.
{"formula": "Mg5Ga2", "space_group": "Ibam", "property": "relaxed structure and formation energy", "method": {"name": "r²SCAN", "program": "dft", "known_error": "On alloys and other crystals with few anions or none in our tests, it missed measured formation enthalpies by 0.05 eV per atom and volumes by 1.5% on average. Its competing phases and elements may have used one too. Put on one zero, their energies agreed within 0.13 meV per atom in nine of ten, but about one magnetic run in fifty ended in another state."}, "notes": ["A learned potential took the relaxation's first steps, and DFT finished it. No distortion of lower symmetry was looked for, except any that an order of spins or orbitals brings, so the crystal may be unstable against one.", "The hull is built from a list of measured and predicted phases of these elements, in the same method. Most of those were relaxed by a learned potential and then loosely by DFT, which in a few left the potential's cell as it was.", "The states at the Fermi level are averaged over about 0.1 eV.", "A label such as Mg1 counts that element's sites, in the structure's order.", "The formation energy is relative to hcp Mg and α-Ga.", "Our list of phases has no other structure of this formula, so none was compared."], "values": {"formation_energy_eV_per_atom": -0.142, "energy_above_hull_meV_per_atom": 0, "cohesive_energy_eV_per_atom": 2.18, "band_gap_eV": 0.0, "states_at_fermi_level_per_eV_per_atom": 0.35, "unenhanced_sommerfeld_coefficient_mJ_per_K2_per_mol_of_atoms": 0.82, "density_g_per_cm3": 3.07, "volume_Å3_per_atom": 20.15, "magnetic_order": "none", "dimensions_of_bonding": 3, "is_polar": false, "nearest_neighbours_Å": {"Mg–Ga": 2.76}, "neighbours": {"Mg1": "4 Ga at 2.89 Å and 8 Mg (2 at 3.00, 4 at 3.04 and 2 at 3.16 Å) [distorted cuboctahedron]", "Mg2": "4 Ga (2 at 2.80 and 2 at 2.97 Å) and 9 Mg at 3.00 to 3.50 Å", "Mg3": "4 Ga (1 at 2.76, 1 at 2.86 and 2 at 3.09 Å) and 7 Mg at 3.04 to 3.47 Å", "Ga": "10 Mg at 2.76 to 3.09 Å"}, "lowest_mixture_of_other_formulas": [{"formula": "Mg2Ga", "space_group": "P-62c", "share_of_atoms": 0.857, "formation_energy_eV_per_atom": -0.154, "structure_is_from": "the Materials Project"}, {"formula": "Mg", "share_of_atoms": 0.143}], "energy_above_that_mixture_meV_per_atom": -10}, "measured": ["Measured at an unlisted temperature: a = 7.017 Å, b = 13.708 Å and c = 6.020 Å (Naturwissenschaften 50, 41, 1963; COD 1522852). The relaxed volume is 2.6% smaller. In the measured cell, the relaxed fractional coordinates put every atom within 0.11 Å of its measured place.", "Measured: formation enthalpy -48.53 kJ/mol, or -0.07185 eV/atom (derived from measured fusion and liquid mixing enthalpies, fusion and mixing calorimetry).", "Measured: formation enthalpy -76.3 kJ/mol, or -0.11297 eV/atom (referred to solid Mg and solid Ga).", "Measured: formation enthalpy -48.53 kJ/mol (derived from measured fusion and liquid mixing enthalpies, fusion and mixing calorimetry).", "Measured: volume 20.68 Å³/atom (diffraction)."], "structure": {"cell": {"a": 6.926, "b": 13.586, "c": 5.996}, "sites": [["Mg", "4a", 0, 0, 0.25], ["Mg", "8g", 0, 0.2324, 0.25], ["Mg", "8j", 0.1547, 0.416, 0], ["Ga", "8j", 0.2363, 0.6222, 0]], "relaxed_in": "r²SCAN", "before_relaxation": {"source": "a measured one from the Crystallography Open Database", "space_group": "Ibam", "cell": {"a": 7.017, "b": 13.708, "c": 6.02}, "sites": [["Mg", "4a", 0, 0, 0.25], ["Mg", "8g", 0, 0.24, 0.25], ["Mg", "8j", 0.155, 0.423, 0], ["Ga", "8j", 0.245, 0.622, 0]]}}, "notes_on_the_results": {"notes": ["The relaxed crystal is itself among the listed phases, one from the Materials Project, and the Materials Project or the COD lists a sample in its space group.", "No moments survive from a start with parallel spins."]}, "run_times": {"relaxation_and_ground_state": ["r²SCAN single point, 3 runs (14 atoms): from 9 s (120 k-points, light settings) to 19 s (120 k-points, spin-polarised, light settings) on 4 vCPUs (AMD EPYC), summing to 40 s.", "r²SCAN single point (14 atoms, 320 k-points): 8 s on 16 vCPUs (AMD EPYC).", "r²SCAN relaxation (14 atoms, 128 k-points, 4 steps): 9 s on 16 vCPUs (AMD EPYC).", "r²SCAN single point with band energies (14 atoms, 160 k-points, bands at 132 k-points): 10 s on 16 vCPUs (AMD EPYC).", "Together these used 9.9 vCPU-minutes."]}}